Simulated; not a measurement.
{"formula": "LaPdGe2", "space_group": "Immm", "property": "electric field gradients and quadrupole couplings", "method": {"name": "r²SCAN", "program": "our DFT code", "known_error": "In our tests on 74 crystals, 83 quadrupole couplings of various elements lay typically 10% from the measured ones, and within 25% four times in five, though small ones can be far off."}, "notes": ["The gradients are for atoms at rest. Vzz is the tensor's principal value of largest size. A coupling is the size of eQVzz/h, for the isotope's tabulated quadrupole moment Q (Stone, IAEA, INDC(NDS)-0833, 2021). A site's number counts its element's sites in the structure's order.", "The gradient at Pd is what is left of large parts that cancel. In our repeats of gradients over 0.3 × 10²¹ V/m² that passed our other checks, our DFT code's and VASP's sizes differed by over a quarter at 3 of 36 sites of Pd and 12 of 55 of Pt."], "caution": "Some of these results are doubtful; see the notes after them.", "structure": {"cell": {"a": 4.491, "b": 8.91, "c": 16.765}, "sites": [["La", "4g", 0, 0.2441, 0], ["La", "4i", 0, 0, 0.2043], ["Pd", "8l", 0, 0.2464, 0.3508], ["Ge", "4i", 0, 0, 0.4257], ["Ge", "4j", 0.5, 0, 0.0736], ["Ge", "8l", 0, 0.351, 0.1944]], "relaxed_in": "r²SCAN", "starting_structure": "a guess, made by putting other elements into another crystal's structure, and relaxing or resizing it with learned potentials"}, "values": {"sites": {"La1": {"Vzz_1e21_V_per_m2": 4.43, "asymmetry": 0.5, "Vzz_axis": "along b", "isotope": "139La", "quadrupole_coupling_size_MHz": 22.1, "highest_NQR_line_MHz": 4.61}, "La2": {"Vzz_1e21_V_per_m2": -1.99, "asymmetry": 0.23, "Vzz_axis": "along b (towards a neighbouring Ge)", "isotope": "139La", "quadrupole_coupling_size_MHz": 9.89, "highest_NQR_line_MHz": 2.11}, "Pd": {"Vzz_1e21_V_per_m2": 4.69, "asymmetry": 0.88, "isotope": "105Pd", "quadrupole_coupling_size_MHz": 74.8, "highest_NQR_line_MHz": 20.2}, "Ge1": {"Vzz_1e21_V_per_m2": -9.75, "asymmetry": 0.15, "isotope": "73Ge", "quadrupole_coupling_size_MHz": 46.2, "highest_NQR_line_MHz": 7.69}, "Ge2": {"Vzz_1e21_V_per_m2": 4.47, "asymmetry": 0.15, "isotope": "73Ge", "quadrupole_coupling_size_MHz": 21.2, "highest_NQR_line_MHz": 3.53}, "Ge3": {"Vzz_1e21_V_per_m2": 9.83, "asymmetry": 0.02, "isotope": "73Ge", "quadrupole_coupling_size_MHz": 46.6, "highest_NQR_line_MHz": 7.77}}}, "ground_state": {"method": "r²SCAN", "program": "our DFT code", "energy_above_hull_meV_per_atom": 30, "magnetic_order": "none"}, "notes_on_the_results": {"notes": ["At Pd, Ge1, Ge2 and Ge3, a coarser mesh of k-points may change the gradient by up to a quarter, or by 0.04 × 10²¹ V/m² where it is small.", "Where the asymmetry is near 1, Vzz's sign and axis say little.", "The remaining notes are on the crystal's structure and ground state.", "The crystal lies 30 meV per atom above another structure of this formula, one built by analogy with a form of NdPdGe₂, in space group Cmcm."]}, "run_times": {"this_property": ["Our DFT code, r²SCAN single point with electric field gradients, 2 runs (16 atoms): 25 s (288 k-points) and 42 s (648 k-points) on 16 vCPUs (Intel Xeon)."]}}